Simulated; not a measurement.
{"formula": "Cs2Hg2UBr6", "space_group": "C2/m", "property": "magnetic ordering temperature, exchange couplings and magnons", "method": {"name": "r²SCAN+rVV10 fit to collinear orders' energies, with a classical Monte Carlo", "program": "The DFT code and UppASD 6.0.2", "known_error": "Our tests had too few crystals with such spins to give its error."}, "notes": ["These values belong to the calculated collinear order, which may well not be the real one, and another order would have others.", "The couplings are from the energies of collinear orders, with the relaxed crystal held. 10 runs were made, in cells of up to 22 atoms. The k-meshes have 12 to 18 points.", "The Curie–Weiss temperature is much rougher than an ordering temperature, and can have the wrong sign where couplings compete.", "With the same couplings, quantum spins S would have mean-field and Curie–Weiss temperatures (S + 1)/S times as large as these classical ones.", "The remaining notes are on the crystal's structure and ground state.", "A partly filled 5f shell has several states in r²SCAN, and a calculation can end in one that is up to 0.1 eV per atom above the lowest, with another gap and another ranking of the magnetic orders.", "The ground state's moments on uranium are the spins alone, without the orbital moments that spin–orbit coupling brings. The real moments on uranium, and their order, may be quite different, or they may vanish.", "r²SCAN puts the filled 5f levels of uranium too high and the empty ones too low, so the real gap may be much wider than r²SCAN's, as it was by 1.5 to 2 eV in our tests of three dioxides.", "With spin–orbit coupling a gap in r²SCAN+rVV10 is usually too narrow, so it needn't be nearer the real one than the gap without.", "r²SCAN+rVV10 can choose the wrong magnetic order, or give one to a crystal that really has none."], "caution": "Some of these results are doubtful; see the notes after them.", "structure": {"cell": {"a": 8.663, "b": 16.206, "c": 7.023, "beta": 120.89}, "sites": [["Cs", "4g", 0, 0.3254, 0], ["Hg", "4h", 0, 0.196, 0.5], ["U", "2a", 0, 0, 0], ["Br", "4i", 0.1922, 0, 0.7804], ["Br", "8j", 0.2391, 0.1218, 0.2717]], "relaxed_in": "r²SCAN+rVV10", "starting_structure": "a calculated one from the Alexandria database"}, "values": {"curie_temperature_K": null}, "ground_state": {"method": "r²SCAN+rVV10", "program": "dft", "energy_above_hull_meV_per_atom": 131, "magnetic_order": "ferromagnetic", "kind_of_order_is_decided_in_this_method": false}, "notes_on_the_results": {"notes": ["The fit is too poor for any of the figures below to be given as a value. Such a misfit comes from couplings of more than two spins, from orbitals that are filled differently in different orders, or from longer couplings than could be fitted.", "They are fitted to E = −Σ J e·e over pairs of unit vectors, so a positive J favours parallel spins. There are 4 couplings, out to 9.2 Å, which take in those of longer bonds. Of the couplings, 3 are too small to tell from none, and taken as none. The fit misses the energies by 0.06 meV per spin, where those energies span 0.30 meV per spin. The spins are U 2.0 μB, by the orders' net moments. Spin–orbit coupling is left out, and the functional describes the f moments of U badly, so what follows may be far from the truth.", "The chief couplings in meV, each with the first atom's number of such neighbours: U–U −0.05 (4 at 9.19 Å).", "All of one atom's couplings add up to: U −0.19 meV.", "Cooled in UppASD, the model ends in a spiral or canted state, 0.19 meV per spin below this order. In that state the U–U pairs at 9.19 Å that are parallel in this order have a mean cosine of −1.00.", "In a classical Monte Carlo (UppASD) the cooled state orders at 0.32 K, against 0.75 K in mean field. That state isn't the collinear order that was calculated. In one direction its order has next to no stiffness, since its layers or chains are hardly coupled or since couplings cancel, and a lone layer or chain of such spins never quite orders. So the Monte Carlo's figure is only an estimate: the temperature at which the order spreads across the finite sample that was simulated, or across one of its layers. Whether and where the real crystal orders would depend on its anisotropy and on quantum fluctuations, which are left out. The Curie–Weiss temperature is −0.75 K for these classical spins.", "The remaining notes are on the crystal's structure and ground state.", "The crystal's relaxation moved far from the starting structure.", "The crystal's strongest bonds, judged by their lengths, formed layers before its relaxation, and now form a three-dimensional network.", "The magnetic order is undecided, since the lowest states are too close to rank with confidence. The spins lie 7.0 Å or more apart and hardly couple, so they would be paramagnetic at all but the lowest temperatures."]}, "run_times": {"this_property": ["r²SCAN+rVV10 single point, 10 runs (22 atoms, spin-polarised): from 13 s to 34 s (both of those: 12 k-points) on 16 vCPUs, summing to 4.1 min.", "UppASD, classical Heisenberg Monte Carlo temperature scan with the model's ground state (1 spin and 2 couplings per cell, supercells of some thousands of spins): 82 s on 16 vCPUs (AMD EPYC).", "Together these used 87 vCPU-minutes."]}}